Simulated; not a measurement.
{"formula": "CaLaCuSe2S", "space_group": "Cmcm", "property": "Seebeck coefficient against doping and temperature", "of": {"carriers": "electrons"}, "method": {"name": "Boltzmann equation at a constant relaxation time, on r²SCAN's bands with spin–orbit coupling", "program": "The DFT code and BoltzTraP2 26.3.1", "known_error": "In our only tests with gaps over 1 eV in r²SCAN, on three oxides and TiCoSb, whose gaps reach 2.2 eV, it fell short of all 14 measured coefficients, typically by a third. Our checks add no k-points between the lines that a note describes, so a value can occasionally be off by several times what they show, above all where many bands cross near an edge, as in a supercell."}, "notes": ["Each mass is that of one parabolic band with as many electrons and the same conductivity or Seebeck coefficient.", "The values without an axis are for grains of all orientations side by side.", "While one sign of carrier conducts, the coefficient depends on how the relaxation time changes with energy, and not on its length. The second set of values has scattering in proportion to the density of states, which in doped crystals missed measurements by more, nearly always falling short, and sometimes had the wrong sign.", "The highest power factor is sought among the dopings of 10¹⁷ to 10²¹ per cm³ that give the coefficient the carriers' own sign, and leave the Fermi level within 0.5 eV of the gap.", "Doping only moves the Fermi level in the static crystal's bands, which is crude at 10²¹ per cm³. Phonon drag and polarons are left out, and whether the crystal can be so doped or so heated isn't calculated.", "The remaining notes are on the crystal's structure and ground state.", "r²SCAN puts Cu's and Ag's filled d levels too high, so such a compound's gap is typically 0.6 to 1.1 eV too narrow, and can close."], "values": {"net_doping_per_cm3": [1e+18, 1e+19, 1e+20, 1e+21], "seebeck_coefficient_microvolt_per_K": {"300 K": [-480, -284, -110, -26], "600 K": [-566, -368, -180, -51], "900 K": [-616, -418, -226, -72]}, "seebeck_coefficient_with_scattering_by_density_of_states_microvolt_per_K": {"300 K": [-443, -249, -82, -5], "600 K": [-524, -327, -141, -18], "900 K": [-569, -372, -180, -33]}, "seebeck_coefficient_by_axis_microvolt_per_K": {"a": {"300 K": [-478, -282, -109, -29], "600 K": [-565, -368, -180, -56], "900 K": [-618, -420, -229, -81]}, "b": {"300 K": [-494, -298, -118, -16], "600 K": [-574, -376, -184, -34], "900 K": [-616, -419, -223, -51]}, "c": {"300 K": [-474, -278, -104, -29], "600 K": [-558, -361, -174, -51], "900 K": [-610, -413, -221, -69]}}, "conductivity_over_relaxation_time_1e18_per_ohm_m_s": {"300 K": [0.036, 0.36, 3.6, 32], "600 K": [0.036, 0.36, 3.6, 31], "900 K": [0.035, 0.35, 3.5, 30]}, "conductivity_over_relaxation_time_by_axis_1e18_per_ohm_m_s": {"a": {"300 K": [0.063, 0.63, 6.2, 56], "600 K": [0.062, 0.62, 6.1, 56], "900 K": [0.061, 0.61, 6.0, 55]}, "b": {"300 K": [0.021, 0.22, 2.4, 20], "600 K": [0.023, 0.24, 2.4, 19], "900 K": [0.023, 0.23, 2.3, 18]}, "c": {"300 K": [0.024, 0.24, 2.3, 19], "600 K": [0.023, 0.23, 2.2, 18], "900 K": [0.022, 0.22, 2.1, 18]}}, "undoped_seebeck_coefficient_microvolt_per_K": {"900 K": -429}, "undoped_seebeck_coefficient_with_scattering_by_density_of_states_microvolt_per_K": {"900 K": -768}, "undoped_seebeck_coefficient_by_axis_microvolt_per_K": {"a": {"900 K": -509}, "b": {"900 K": -243}, "c": {"900 K": -444}}, "undoped_conductivity_over_relaxation_time_1e18_per_ohm_m_s": {"900 K": 0.0014}, "undoped_conductivity_over_relaxation_time_by_axis_1e18_per_ohm_m_s": {"a": {"900 K": 0.0023}, "b": {"900 K": 0.0011}, "c": {"900 K": 0.00086}}, "undoped_carriers_of_each_sign_per_cm3": {"900 K": 3.1e+16}, "fermi_level_above_the_conduction_band_bottom_eV": {"300 K": [-0.08, -0.02, 0.08, 0.39], "600 K": [-0.21, -0.09, 0.05, 0.38], "900 K": [-0.37, -0.19, 0.01, 0.37]}, "conductivity_mass_in_electron_masses": {"300 K": [0.78, 0.78, 0.77, 0.89], "600 K": [0.78, 0.78, 0.78, 0.91], "900 K": [0.8, 0.8, 0.81, 0.94]}, "seebeck_mass_in_electron_masses": {"300 K": [0.9, 0.9, 0.87, 0.87], "600 K": [0.87, 0.87, 0.86, 0.85], "900 K": [0.86, 0.86, 0.86, 0.83]}, "highest_power_factor_over_relaxation_time_1e10_W_per_m_K2_s": {"300 K": 4.5, "600 K": 12, "900 K": 21}, "doping_at_that_power_factor_per_cm3": {"300 K": 6e+19, "600 K": 2e+20, "900 K": 3e+20}, "seebeck_coefficient_at_that_power_factor_microvolt_per_K": {"300 K": -140, "600 K": -138, "900 K": -145}, "gap_of_these_bands_eV": 1.39}, "structure": {"cell": {"a": 4.055, "b": 12.943, "c": 10.976}, "sites": [["Ca", "4c", 0, 0.2576, 0.25], ["La", "4a", 0, 0, 0], ["Cu", "4c", 0, 0.5228, 0.25], ["Se", "8f", 0, 0.3496, 0.5848], ["S", "4c", 0, 0.9208, 0.25]], "relaxed_in": "r²SCAN", "starting_structure": "a calculated one from the Open Quantum Materials Database"}, "ground_state": {"method": "r²SCAN", "program": "dft", "energy_above_hull_meV_per_atom": 74, "magnetic_order": "none"}, "notes_on_the_results": {"notes": ["The bands have a gap of 1.39 eV, against a gap of 1.42 eV without spin–orbit coupling. r²SCAN puts empty f bands too low and filled ones too high, so these results would be unreliable if the narrow f bands of La lay near a band edge, which this calculation doesn't tell.", "Within 0.3 eV of their bottom, the conduction bands have minima at the zone-boundary point k = (0, 1, 0) (one valley). Here k is in the reciprocal axes of the conventional cell. Valleys with a barrier of under 15 meV between them count as one. Where two bands cross, the interpolation can make the crossing look like a valley.", "The sums count the calculated bands' states within 1.2 eV of the band edges, with BoltzTraP2's limit on the Fermi function's argument (fd._FD_XMAX) set to 60. For the second set, our script finds the mean squared velocity at each energy in bins of 0.005 meV, on up to eight randomly shifted k-meshes.", "BoltzTraP2 interpolated the bands from 459 k-points that symmetry leaves distinct, and misses further points near the edges by about 1 meV. The crystal's lattice planes lie up to 11.0 Å apart, so each k-point near a band edge was put on a line of 12 across the zone, at right angles to those planes. As a check, the sums were repeated with lines of half as many, and with a Fourier series that is smoother from one line to the next, each time with other random shifts. That changes the given tables of Seebeck coefficients and conductivities by 5% or less, with a coefficient's size taken as at least 86 μV/K and at most 500.", "The undoped values hang on the gap, and the coefficient above all on the assumption that electrons and holes have the same relaxation time. At 900 K they hold only for a perfect crystal, since a real one's defects can outnumber so few carriers. At 300 and 600 K so few carriers cross the gap that they aren't given."]}, "run_times": {"this_property": ["r²SCAN+SOC single point with band energies, 3 runs (12 atoms, 48 k-points): from 25 s (bands at 40 k-points) to 69 s (bands at 119 k-points) on 16 vCPUs (AMD EPYC), summing to 2.0 min.", "r²SCAN+SOC single point with band energies, 2 runs (12 atoms, 48 k-points): 2.4 min (bands at 151 k-points) and 6.4 min (bands at 150 k-points) on 16 vCPUs (Intel Xeon).", "BoltzTraP2, band interpolation and Boltzmann transport, 3 runs (12 atoms, 11 bands): from 17 s to 19 s (both of those: 459 irreducible k-points) on 4 vCPUs (AMD EPYC), summing to 53 s.", "BoltzTraP2, band interpolation and search for valleys (12 atoms, 11 bands, 164 irreducible k-points): 3 s on 4 vCPUs (AMD EPYC).", "Together these used 3.0 vCPU-hours."]}}